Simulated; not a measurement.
{"title": "Oxidant's insertion, on α-cristobalite SiO₂(101) with 4.9 single silanols per nm²: first SiH₂Me₂ binds at O–H and loses H as H₂; and in this step O₃ enters the grafted atom's bond to Me", "sort": "oxidant's insertion", "process": "Steps of this sort occur in a co-reactant's half-cycle of atomic layer deposition. These molecules and this surface are one of many combinations that were calculated for comparison, and need not be a working process.", "equation": "O–SiHMe₂* + O₃ → O–SiHMe(OOOMe)*", "notation": "A star marks what is bound to the surface. The atoms before a grafted atom count the surface's hydrogens that its ligands have taken, and it may be bonded to more. Me is methyl.", "surface": "α-cristobalite SiO₂(101) with 4.9 single silanols per nm², carrying the product of O–H* + SiH₂Me₂ → O–SiHMe₂* + H₂. Its Si atom is bonded to one O of the face's own", "molecules": ["SiH₂Me₂, dimethylsilane", "O₃, ozone"], "series": [{"series": "on α-cristobalite SiO₂(101) with 4.9 single silanols per nm²: first a precursor of Si binds at O–H and loses H as H₂; and in this step O₃ enters the grafted atom's bond to Me", "what_changes": "the rest of the precursor", "here": "SiH₂Me₂"}, {"series": "on α-cristobalite SiO₂(101) with 4.9 single silanols per nm²: first SiH₂Me₂ binds at O–H and loses H as H₂; and in this step O₃ enters the grafted atom's bond to L", "what_changes": "which ligand L reacts", "here": "Me"}], "method": {"slab": "The slab was cut from the bulk crystal, with two sheets of tetrahedra. Its lowest layers are held at the bulk's places, and their cut bonds are capped with H. Its top was annealed with the learned potential PET-MAD-S 1.6, and r²SCAN+rVV10 then chose among several forms. The cell has r²SCAN+rVV10's own lattice constants. For this record DFT relaxed all but the 40 held atoms of the slab's 121 (Si₃₃C₂H₂₂O₆₄), in a periodic cell of 12.86 by 12.86 Å at 99° (1.63 nm²) that is 25 Å high.", "dft": "Plane-wave PAW DFT in our DFT code, with a cutoff of 540 eV (around which the plane waves fade out), the Γ point alone, Gaussian smearing of 0.01 eV and a dipole correction. Each gas is one molecule in a box, at the same cutoff. Structures were converged on r²SCAN+rVV10's own forces, to 0.03 eV/Å unless a doubt says otherwise, by our optimiser, in which a learned potential only chooses the next point. Each energy is then a single point with a search for lower electronic states, magnetic ones included. The values in HSE06-D3(BJ), rev-vdW-DF2, RPBE and ωB97M-V are such single points on r²SCAN+rVV10's structures, and not those methods' own minima or saddles. RPBE has no dispersion term, so can put a state that dispersion binds, as it does a large adsorbed molecule, far too high.", "search": "Paths were searched with the potential PET-MAD (PET-MAD-S 1.6, learned from r²SCAN without spin), with D3(BJ) added. From 2 choices of reacting atoms it relaxed 208 poses with the bonds half made, tried to climb from 22 of them to saddles, and drove the bonds from 52 other starts, and found 12 paths, repeats included. A second learned potential made 138 further searches for saddles and relaxed 200 poses of the adsorbed gas. The path that is given began as the second potential's proposal. 5 of the lowest paths were then tried in DFT. The record gives one that runs downhill from the gas if there is one, and otherwise the lowest, preferring those without side reactions. Each saddle has a negative curvature in DFT, and was followed down on both sides. A lower path, or another reaction altogether, may exist. Any barrier between the gas and the path's start wasn't searched for in DFT.", "clusters": "A value “on a cluster” is the slab's in ωB97M-V, plus the named method's less ωB97M-V's on C2H8O4Si, which is cut from each structure around the reacting atoms, with H on its 1 cut bonds. A gas is its own cluster. Those runs are our DFT code's, all-electron and scalar-relativistic, with the functionals in x2c-TZVPPall with added diffuse functions, and with no counterpoise correction. CCSD(T) is on restricted Hartree–Fock orbitals, with a frozen core and frozen natural orbitals, in x2c-TZVPPall, and MP2 adds the step to x2c-QZVPPall with diffuse functions, without extrapolating. Whatever the cluster leaves out, such as most of a molecule's binding by dispersion, stays the hybrid's.", "zero_point_terms": "They are harmonic, from the vibrations of 14 atoms at and around the reacting bonds, with all the others held. Each is for r²SCAN+rVV10's own states, and needn't suit a method whose value is between others."}, "known_errors": ["This sort of step hasn't been checked against measurements. Where 17 of our saddles' energies from the gas were set against experiments, mostly for small molecules on silicon and metals, r²SCAN+rVV10 was off by 0.38 eV on average (70% of their mean size), and too low in 16. On the same structures the error was 0.30 eV (55%) in rev-vdW-DF2, 0.28 eV (51%) in RPBE.", "In 97 random steps of this kind, searched with one potential, a second search with twice the tries found a path more than 0.1 eV lower, or one with no barrier, in 16, where barriers averaged 0.9 eV. Three slower ones hadn't ended, and neither search can find a mechanism that wasn't among its routes.", "On our structures, mostly of non-metals, VASP's single points repeated 133 of r²SCAN+rVV10's barriers to 0.008 eV on average (1% of their mean size), and 159 reaction energies to 0.012 eV (1%). A finer k-mesh moved such values by under 0.01 eV on average (under 1%), and by 0.17 eV at most.", "Energies are electronic ones, extrapolated to no smearing, with no zero-point, thermal or entropy terms and no spin–orbit coupling. They hold for this slab and coverage, and the slab's size wasn't varied for this case."], "doubts": ["Ozone is partly a diradical, which one determinant describes poorly, so its barriers are less sure than the others'.", "Some of these results are doubtful; see the notes after them."], "reacting_bonds": {"site_and_mechanism": "with an end oxygen going to each atom", "bonds_to_form": ["Si112–O122", "C114–O124"], "bonds_to_break": ["Si112–C114"]}, "outcome": "Two saddles were found on the path.", "values": [{"quantity": "barrier", "definition": "The energy of saddle 1 less that of the adsorbed complex. It's the path's largest rise from a minimum to a later saddle. The path itself starts 0.22 eV above the latter, and no barrier between those two was calculated.", "eV": {"r²SCAN+rVV10": 0.83, "CCSD(T) on a cluster": null, "HSE06-D3(BJ)": 1.13, "rev-vdW-DF2": 0.86, "RPBE": 1.0, "ωB97M-V": 1.27}, "agreement": "The slab's 4 methods with dispersion span 0.44 eV, or 53% of r²SCAN+rVV10's value.", "zero_point_term_to_add_eV": {"r²SCAN+rVV10": -0.02}}, {"quantity": "saddle's energy from the gas", "definition": "The energy of saddle 1 less that of the reactants apart. It's negative where the saddle lies below the gas's level.", "eV": {"r²SCAN+rVV10": 0.46, "CCSD(T) on a cluster": null, "HSE06-D3(BJ)": 0.86, "rev-vdW-DF2": 0.56, "RPBE": 1.09, "ωB97M-V": 0.94}, "agreement": "The slab's 4 methods with dispersion agree on the sign, and span 0.48 eV, or 104% of r²SCAN+rVV10's value. RPBE, without dispersion, has the same sign as r²SCAN+rVV10.", "zero_point_term_to_add_eV": {"r²SCAN+rVV10": 0.0}}, {"quantity": "reverse barrier", "definition": "The energy of saddle 1 less that of the path's end. It's the largest such rise on the way back from the path's end.", "eV": {"r²SCAN+rVV10": 3.56, "CCSD(T) on a cluster": null, "HSE06-D3(BJ)": 3.89, "rev-vdW-DF2": 3.36, "RPBE": 3.24, "ωB97M-V": 4.27}, "agreement": "The slab's 4 methods with dispersion span 0.91 eV, or 26% of r²SCAN+rVV10's value.", "zero_point_term_to_add_eV": {"r²SCAN+rVV10": -0.16}}, {"quantity": "largest rise", "definition": "Each method's own largest rise from one state to a later one, between the reactants and the products, among the states that it calculated. In r²SCAN+rVV10 it's from the adsorbed complex to saddle 1.", "eV": {"r²SCAN+rVV10": 0.83, "CCSD(T) on a cluster": null, "HSE06-D3(BJ)": 1.13, "rev-vdW-DF2": 0.86, "RPBE": 1.09, "ωB97M-V": 1.27}, "agreement": "The slab's 4 methods with dispersion span 0.44 eV, or 53% of r²SCAN+rVV10's value.", "zero_point_term_to_add_eV": {"r²SCAN+rVV10": -0.02}}, {"quantity": "adsorption energy", "definition": "The energy of the adsorbed complex less that of the reactants apart. It's negative where the gas binds, before it reacts. Only places near the reacting sites were searched.", "eV": {"r²SCAN+rVV10": -0.38, "CCSD(T) on a cluster": null, "HSE06-D3(BJ)": -0.27, "rev-vdW-DF2": -0.3, "RPBE": 0.08, "ωB97M-V": -0.33}, "agreement": "The slab's 4 methods with dispersion agree on the sign, and span 0.11 eV, or 29% of r²SCAN+rVV10's value. RPBE, without dispersion, has the opposite sign to r²SCAN+rVV10.", "zero_point_term_to_add_eV": {"r²SCAN+rVV10": 0.03}}, {"quantity": "reaction energy", "definition": "The energy of the path's end less that of the reactants apart. It's negative where the step releases energy. The product is the minimum in which this path ends, and may not be the lowest.", "eV": {"r²SCAN+rVV10": -3.1, "CCSD(T) on a cluster": null, "HSE06-D3(BJ)": -3.03, "rev-vdW-DF2": -2.8, "RPBE": -2.16, "ωB97M-V": -3.33}, "agreement": "The slab's 4 methods with dispersion agree on the sign, and span 0.53 eV, or 17% of r²SCAN+rVV10's value. RPBE, without dispersion, has the same sign as r²SCAN+rVV10.", "zero_point_term_to_add_eV": {"r²SCAN+rVV10": 0.16}}, {"quantity": "reaction energy to the lowest product found", "definition": "The same equation's energy, to the lowest product of a separate search over sites and conformers, which a learned potential proposed and DFT relaxed. No path to that product was calculated. This case's series take this value. Its route or site, before it relaxed: with an end oxygen going to each atom. In it Si112 is bonded to H113, O98, O122 and C114; C118 is bonded to H120, H119, H121 and O124; O122 is bonded to O123 and Si112; O124 is bonded to O123 and C118.", "eV": {"r²SCAN+rVV10": -3.2, "HSE06-D3(BJ)": -3.11, "rev-vdW-DF2": -2.89, "RPBE": -2.15, "ωB97M-V": -3.39}, "agreement": "The slab's 4 methods with dispersion agree on the sign, and span 0.50 eV, or 16% of r²SCAN+rVV10's value. RPBE, without dispersion, has the same sign as r²SCAN+rVV10."}], "rate_constants": {"about": "log₁₀ of rates in s⁻¹ over one saddle at one site, by harmonic transition-state theory. Each takes its method's energies, and r²SCAN+rVV10's quantum vibrations of the atoms that the zero-point terms cover, with those under 50 cm⁻¹ raised to that. The spread is that of the methods with dispersion. It isn't the whole error, since tunnelling, other paths, anharmonic motion and the other atoms' entropy are left out. None is given where a barrier is too low for the theory, or from a molecule that the method binds by under 3kT. They haven't been checked against measurements, and aren't rates of growth or etching.", "tables": [{"of": "From the gas over saddle 1. It's for a free site and an ideal gas at 1 Torr, and holds while adsorbed molecules mostly desorb again. None is given where they would mostly fill the site.", "rates": [{"celsius": 100, "log10_per_second": {"r²SCAN+rVV10": -4.9, "HSE06-D3(BJ)": -10.4, "rev-vdW-DF2": -6.3, "RPBE": -13.4, "ωB97M-V": -11.4}, "spread_in_decades": 6.5}, {"celsius": 200, "log10_per_second": {"r²SCAN+rVV10": -3.4, "HSE06-D3(BJ)": -7.8, "rev-vdW-DF2": -4.6, "RPBE": -10.2, "ωB97M-V": -8.6}, "spread_in_decades": 5.2}, {"celsius": 300, "log10_per_second": {"r²SCAN+rVV10": -2.5, "HSE06-D3(BJ)": -6.0, "rev-vdW-DF2": -3.4, "RPBE": -8.0, "ωB97M-V": -6.7}, "spread_in_decades": 4.2}, {"celsius": 400, "log10_per_second": {"r²SCAN+rVV10": -1.7, "HSE06-D3(BJ)": -4.8, "rev-vdW-DF2": -2.5, "RPBE": -6.5, "ωB97M-V": -5.4}, "spread_in_decades": 3.7}]}, {"of": "From the adsorbed complex over saddle 1. The molecule can desorb instead, so this doesn't rank gases by how readily they react.", "rates": [{"celsius": 100, "log10_per_second": {"r²SCAN+rVV10": 0.6, "HSE06-D3(BJ)": -3.4, "rev-vdW-DF2": 0.2, "RPBE": null, "ωB97M-V": -5.2}, "spread_in_decades": 5.8}, {"celsius": 200, "log10_per_second": {"r²SCAN+rVV10": 2.9, "HSE06-D3(BJ)": -0.2, "rev-vdW-DF2": 2.6, "RPBE": null, "ωB97M-V": -1.7}, "spread_in_decades": 4.6}, {"celsius": 300, "log10_per_second": {"r²SCAN+rVV10": 4.5, "HSE06-D3(BJ)": 1.9, "rev-vdW-DF2": 4.2, "RPBE": null, "ωB97M-V": 0.7}, "spread_in_decades": 3.8}, {"celsius": 400, "log10_per_second": {"r²SCAN+rVV10": 5.5, "HSE06-D3(BJ)": 3.3, "rev-vdW-DF2": 5.3, "RPBE": null, "ωB97M-V": 2.3}, "spread_in_decades": 3.2}]}, {"of": "Backwards from the path's end over saddle 1.", "rates": [{"celsius": 100, "log10_per_second": {"r²SCAN+rVV10": -32.5, "HSE06-D3(BJ)": -37.1, "rev-vdW-DF2": -29.9, "RPBE": -28.3, "ωB97M-V": -42.1}, "spread_in_decades": 12.2}, {"celsius": 200, "log10_per_second": {"r²SCAN+rVV10": -22.7, "HSE06-D3(BJ)": -26.2, "rev-vdW-DF2": -20.6, "RPBE": -19.3, "ωB97M-V": -30.2}, "spread_in_decades": 9.6}, {"celsius": 300, "log10_per_second": {"r²SCAN+rVV10": -16.2, "HSE06-D3(BJ)": -19.2, "rev-vdW-DF2": -14.5, "RPBE": -13.4, "ωB97M-V": -22.4}, "spread_in_decades": 7.9}, {"celsius": 400, "log10_per_second": {"r²SCAN+rVV10": -11.7, "HSE06-D3(BJ)": -14.2, "rev-vdW-DF2": -10.2, "RPBE": -9.3, "ωB97M-V": -16.9}, "spread_in_decades": 6.7}]}]}, "notes": ["Where two minima follow each other on the path, the saddle between them wasn't located. They can differ in conformation or in bonding.", "CCSD(T) on a cluster gave no energy for the arriving gas, saddle 1, intermediate 2, saddle 2 and the adsorbed complex. A closed shell or a doublet on the cluster can't stand for the slab's spin."], "states": {"about": "All of these are r²SCAN+rVV10's, unless a key names another method. An atom's number is its place in the cell, and a bonded neighbour is any atom within about 1.3 times the sum of the covalent radii, which at a saddle can be a mere contact. Energies count from the surface before the step, with any arriving gas far away. An imaginary wavenumber is from DFT's curvature along a direction that the optimiser's model gave, so its size is a lower limit. Atoms' moments are Hirshfeld's. A slab's gap and edges are those of the whole thin slab at its k-points, surface states and underside included, so they aren't the material's own. Where a molecule has no bound empty level, its LUMO is a state of its box. The dipole is the whole cell's, and is positive where its positive end is on top.", "in_order": [{"state": "the surface before the step", "is": "a minimum", "lengths_Å": {"Si112–C114": 1.86}, "bonded_neighbours_Å": {"Si112": "H113 1.49, O98 1.66, C118 1.85, C114 1.86", "C114": "H116 1.09, H117 1.09, H115 1.09, Si112 1.86"}, "bader_charges_e": {"Si112": 3.02, "C114": -0.78}, "gap_eV": {"r²SCAN+rVV10": 6.19, "HSE06-D3(BJ)": 7.06}, "band_edges_from_the_vacuum_eV": {"r²SCAN+rVV10": {"highest_filled": -7.59, "lowest_empty": -1.4}, "HSE06-D3(BJ)": {"highest_filled": -8.26, "lowest_empty": -1.2}}, "dipole_e_Å": 0.05}, {"state": "the arriving gas", "is": "a molecule of O₃", "bonded_neighbours_Å": {"O122": "O123 1.27", "O124": "O123 1.27"}, "bader_charges_e": {"O122": -0.1, "O124": -0.1}, "moments_muB": {"molecule": 0.0, "O122": 0.34, "O124": -0.34}, "homo_lumo_gap_eV": {"r²SCAN+rVV10": 2.37, "HSE06-D3(BJ)": 4.42}}, {"state": "the adsorbed complex", "is": "a minimum off the path, the lowest that was found with the gas whole, which may lie at another site", "energy_eV": -0.38, "lengths_Å": {"O124–H109": 1.99, "O122–Si81": 3.31}, "bonded_neighbours_Å": {"Si81": "O85 1.61, O104 1.62, O78 1.62, O57 1.62", "H109": "O105 0.97", "O122": "O123 1.26", "O124": "O123 1.27"}, "bader_charges_e": {"Si81": 3.35, "H109": 0.63, "O122": -0.09, "O124": -0.15, "sum over the atoms from the gas": -0.01}, "moments_muB": {"cell": 0.0, "O122": 0.26, "O124": -0.26}, "gap_eV": {"r²SCAN+rVV10": 1.27, "HSE06-D3(BJ)": 2.92}, "dipole_e_Å": 0.16}, {"state": "the path's start", "is": "a minimum", "energy_eV": -0.15, "lengths_Å": {"Si112–O122": 3.22, "C114–O124": 3.49, "Si112–C114": 1.85}}, {"state": "saddle 1", "is": "a saddle", "energy_eV": 0.46, "lengths_Å": {"Si112–O122": 1.85, "C114–O124": 3.0, "Si112–C114": 2.11}, "angles_deg": {"C114–Si112–O122": 77, "Si112–C114–O124": 67}, "imaginary_wavenumber_per_cm": 227, "bonded_neighbours_Å": {"Si112": "H113 1.49, O98 1.68, O122 1.85, C118 1.87, C114 2.11", "C114": "H117 1.08, H116 1.09, H115 1.09, Si112 2.11", "O122": "O123 1.45, Si112 1.85", "O124": "O123 1.25"}, "bader_charges_e": {"Si112": 3.0, "C114": -0.41, "O122": -0.57, "O124": -0.13, "sum over the atoms from the gas": -0.57}, "moments_muB": {"cell": 0.0, "O124": -0.48, "C114": 0.32, "O123": -0.29, "O122": 0.25}, "gap_eV": {"r²SCAN+rVV10": 1.58, "HSE06-D3(BJ)": 2.67}, "dipole_e_Å": 0.02}, {"state": "intermediate 1", "is": "a minimum", "energy_eV": -0.71, "lengths_Å": {"Si112–O122": 1.68, "C114–O124": 5.14, "Si112–C114": 4.47}}, {"state": "intermediate 2", "is": "a minimum", "energy_eV": -0.77, "lengths_Å": {"Si112–O122": 1.66, "C114–O124": 3.78, "Si112–C114": 4.4}, "bonded_neighbours_Å": {"Si112": "H113 1.48, O98 1.63, O122 1.66, C118 1.84", "C114": "H117 1.08, H115 1.08, H116 1.08", "O122": "Si112 1.66", "O124": "O123 1.21"}, "bader_charges_e": {"Si112": 3.1, "C114": -0.13, "O122": -0.95, "O124": -0.02, "sum over the atoms from the gas": -0.87}, "moments_muB": {"cell": 2.0, "C114": 0.74, "O124": 0.61, "O123": 0.45}, "gap_eV": {"r²SCAN+rVV10": 1.81, "HSE06-D3(BJ)": 3.06}, "dipole_e_Å": 0.11, "other_bonds_since_the_reactants": "O122–O123 parted"}, {"state": "saddle 2", "is": "a saddle", "energy_eV": -0.64, "lengths_Å": {"Si112–O122": 1.66, "C114–O124": 2.85, "Si112–C114": 4.31}, "angles_deg": {"C114–Si112–O122": 38, "Si112–C114–O124": 50}, "imaginary_wavenumber_per_cm": 103, "bonded_neighbours_Å": {"Si112": "H113 1.49, O98 1.63, O122 1.66, C118 1.85", "C114": "H115 1.08, H117 1.08, H116 1.08", "O122": "Si112 1.66", "O124": "O123 1.22"}, "bader_charges_e": {"Si112": 3.1, "C114": -0.09, "O122": -0.96, "O124": -0.06, "sum over the atoms from the gas": -0.92}, "moments_muB": {"cell": 0.0, "C114": 0.74, "O124": -0.58, "O123": -0.41}, "gap_eV": {"r²SCAN+rVV10": 1.43, "HSE06-D3(BJ)": 2.53}, "dipole_e_Å": 0.02, "other_bonds_since_the_reactants": "O122–O123 parted"}, {"state": "the path's end", "is": "a minimum", "energy_eV": -3.1, "lengths_Å": {"Si112–O122": 1.68, "C114–O124": 1.43, "Si112–C114": 4.27}, "bonded_neighbours_Å": {"Si112": "H113 1.48, O98 1.63, O122 1.68, C118 1.84", "C114": "H115 1.09, H117 1.09, H116 1.09, O124 1.43", "O122": "O123 1.46, Si112 1.68", "O124": "O123 1.42, C114 1.43"}, "bader_charges_e": {"Si112": 3.11, "C114": 0.49, "O122": -0.83, "O124": -0.57, "sum over the atoms from the gas": -1.46}, "gap_eV": {"r²SCAN+rVV10": 5.23, "HSE06-D3(BJ)": 6.88}, "dipole_e_Å": 0.11}]}, "structures": {"about": "Positions in Å of the reacting groups and the atoms that hold them, with the vacuum along +z. The slab is periodic in its plane, so two bonded atoms may be printed a cell apart. The minima and saddles are r²SCAN+rVV10's.", "the path's start": "O98 1.28 11.32 13.77; Si112 1.07 11.27 15.40; H113 1.73 12.53 15.88; C114 -0.74 11.29 15.77; H115 -1.22 10.41 15.33; H116 -1.23 12.17 15.35; H117 -0.93 11.28 16.84; C118 1.95 9.80 16.11; O122 1.24 12.47 18.39; O123 1.23 13.73 18.21; O124 0.46 14.18 17.31", "saddle 1": "O98 1.26 11.32 13.79; Si112 1.31 11.29 15.47; H113 2.06 12.57 15.61; C114 -0.80 11.17 15.44; H115 -0.86 10.20 14.96; H116 -1.03 12.00 14.77; H117 -1.34 11.20 16.38; C118 2.14 9.66 15.80; O122 0.86 11.37 17.26; O123 0.30 12.59 17.81; O124 0.22 13.53 16.99", "saddle 2": "O98 1.32 11.25 13.86; Si112 1.79 11.20 15.43; H113 2.33 12.56 15.70; C114 -1.71 8.71 15.77; H115 -0.99 8.44 16.52; H116 -1.43 8.67 14.72; H117 -2.67 9.10 16.05; C118 2.88 9.78 15.86; O122 0.47 10.92 16.38; O123 -0.75 11.96 16.00; O124 -1.48 11.48 15.16", "the path's end": "O98 1.28 11.27 13.84; Si112 1.64 11.05 15.41; H113 2.38 12.25 15.85; C114 -2.57 11.61 15.89; H115 -2.34 10.56 16.08; H116 -3.33 11.68 15.11; H117 -2.88 12.12 16.79; C118 2.41 9.42 15.76; O122 0.22 10.97 16.32; O123 -0.40 12.29 16.29; O124 -1.43 12.26 15.32"}, "notes_on_the_results": {"doubts": ["By intermediate 2, O122–O123 parted too. The equation doesn't show that, and the energies include it.", "The total spin changes between intermediate 1 and intermediate 2. The crossing between the spin states wasn't calculated, and may lie higher or slow the step.", "The total spin changes between intermediate 2 and saddle 2. The crossing between the spin states wasn't calculated, and may lie higher or slow the step.", "The program warned of the electronic state or energy of intermediate 2 (changed order)."]}, "run_times": ["search for the lowest product with the learned potential PET-MAD and D3(BJ), 2 runs (123 to 124 atoms): 532 to 711 s each on 16 vCPUs (AMD EPYC).", "first guesses at the step's saddles with the learned potential PET-MAD and D3(BJ), 2 runs (123 to 124 atoms): 460 to 626 s each on 16 vCPUs (AMD EPYC).", "relaxations with a learned potential, and not DFT, 3 runs (121 to 124 atoms): 35 to 76 s each on one shared H100.", "checks of the proposed structures with the learned potential PET-MAD and D3(BJ), 3 runs (123 to 124 atoms): 17 to 343 s each on 8 vCPUs (AMD EPYC, Intel Xeon).", "r²SCAN+rVV10 relaxation in our DFT code, with the learned potential PET-MAD choosing the steps, 15 runs (112 to 124 atoms): 32 to 425 s each on 16 vCPUs (AMD EPYC, Intel Xeon).", "r²SCAN+rVV10 single point in our DFT code, with a search for lower electronic states, 21 runs (112 to 124 atoms): 41 to 712 s each on 16 vCPUs (AMD EPYC, AMD EPYC 9755, Intel Xeon, Intel Xeon 6975P-C).", "r²SCAN+rVV10 relaxation of a molecule in our DFT code, with the learned potential PET-MAD choosing the steps, 3 runs (3 to 11 atoms): 18 to 55 s each on 8 vCPUs (AMD EPYC).", "r²SCAN+rVV10 single point of a molecule in our DFT code, with a search for lower electronic states, 3 runs (3 to 11 atoms): 23 to 55 s each on 8 vCPUs (AMD EPYC).", "search for the step's paths with the learned potential PET-MAD and D3(BJ) (124 atoms): 15,490 s on 16 vCPUs (AMD EPYC).", "searches for saddles and their ends with a learned potential, and not DFT, 3 runs (124 atoms): 19 to 833 s each on one shared H100.", "turning groups about their bonds, with no energies: 2 s on 4 vCPUs (Intel Xeon).", "r²SCAN+rVV10 search for saddles and their ends in our DFT code, with the learned potential PET-MAD choosing the steps (124 atoms): 7,535 s on 16 vCPUs (AMD EPYC).", "rev-vdW-DF2 single point in our DFT code, with a search for lower electronic states, 2 runs (121 to 124 atoms): 57 to 81 s each on 16 vCPUs (AMD EPYC).", "RPBE single point in our DFT code, with a search for lower electronic states, 2 runs (121 to 124 atoms): 35 to 39 s each on 16 vCPUs (AMD EPYC).", "HSE06-D3(BJ) single point in our DFT code, with a search for lower electronic states, 2 runs (121 to 124 atoms): 15 to 21 s each on one H100.", "ωB97M-V single point in our DFT code, with a search for lower electronic states, 2 runs (121 to 124 atoms): 33 to 40 s each on one H100.", "rev-vdW-DF2 single point of a molecule in our DFT code, with a search for lower electronic states (3 atoms): 19 s on 8 vCPUs (AMD EPYC).", "RPBE single point of a molecule in our DFT code, with a search for lower electronic states (3 atoms): 10 s on 8 vCPUs (AMD EPYC).", "HSE06-D3(BJ) single point of a molecule in our DFT code, with a search for lower electronic states (3 atoms): 12 s on 8 vCPUs (AMD EPYC).", "ωB97M-V single point of a molecule in our DFT code, with a search for lower electronic states (3 atoms): 31 s on 8 vCPUs (AMD EPYC).", "rev-vdW-DF2 single points on 5 structures in our DFT code, with a search for lower electronic states (124 atoms): 1,110 s on 16 vCPUs (Intel Xeon).", "RPBE single points on 5 structures in our DFT code, with a search for lower electronic states (124 atoms): 429 s on 16 vCPUs (Intel Xeon).", "HSE06-D3(BJ) single points on 5 structures in our DFT code, with a search for lower electronic states (124 atoms): 76 s on one H100.", "ωB97M-V single points on 5 structures in our DFT code, with a search for lower electronic states (124 atoms): 167 s on one H100.", "r²SCAN+rVV10 force constants by finite differences in our DFT code, 6 runs (121 to 124 atoms): 651 to 4,469 s each on 16 vCPUs (AMD EPYC, Intel Xeon).", "r²SCAN+rVV10 force constants by finite differences in our DFT code (3 atoms): 103 s on 8 vCPUs (AMD EPYC).", "single points of a molecule or a capped cluster in HSE06-D3(BJ), ωB97M-V, r²SCAN+rVV10, in a triple-zeta basis, in our DFT code, 2 runs (12 to 15 atoms): 7 to 8 s each on 8 vCPUs (AMD EPYC, Intel Xeon 6975P-C).", "CCSD(T) of a molecule or a capped cluster in a triple-zeta basis, with MP2 in a quadruple-zeta one, in our DFT code (12 atoms): 51 s on 8 vCPUs (Intel Xeon Platinum 8375C).", "CCSD(T) of a molecule or a capped cluster in a triple-zeta basis, with MP2 in a quadruple-zeta one, in our DFT code (15 atoms): 54 s on 16 vCPUs (Intel Xeon)."]}